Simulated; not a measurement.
{"formula": "FeCoIr3", "space_group": "R3m", "property": "electric field gradients and quadrupole couplings", "method": {"name": "r²SCAN", "program": "our DFT code", "known_error": "In our tests on 74 crystals, none a known magnet or with a U, 83 quadrupole couplings lay typically 10% from the measured ones, but small ones can be far off, and in four salts with nearly degenerate d orbitals Fe's Mössbauer splittings were mostly 1.6 to 3 times too large."}, "notes": ["The gradients are for atoms at rest. Vzz is the tensor's principal value of largest size. A coupling is the size of eQVzz/h, for the isotope's tabulated quadrupole moment Q (Stone, IAEA, INDC(NDS)-0833, 2021). A site's number counts its element's sites in the structure's order. The gradients are calculated with harder PAW data than usual, which can change the gradients at elements other than Ir by about a tenth.", "Spin–orbit coupling is left out, which can move the gradients at and beside Ir. In our tests it moved some heavy elements' by next to nothing, and Bi's in Bi₂Se₃ by over half.", "The gradients are those of the magnetic state, whose order, uneven filling of the orbitals or slight distortion can give a site a gradient or an asymmetry that the structure's symmetry forbids. Where it makes a site's atoms differ, the largest is given. An NQR line leaves out the hyperfine field of that order, which would split it.", "The remaining notes are on the crystal's structure and ground state.", "r²SCAN puts the magnetic metals Cr, Fe and Co too low in energy beside many of their compounds, so one that has been made can seem unstable, most of all where that element is among its competing phases.", "r²SCAN can give a metal moments that are too large, or that the real one lacks, and can choose the wrong order."], "caution": "Some of these results are doubtful; see the notes after them.", "values": {"sites": {"Fe": {"Vzz_1e21_V_per_m2": -2.62, "asymmetry": 0.0}, "Co": {"Vzz_1e21_V_per_m2": -1.46, "asymmetry": 0.0, "isotope": "59Co", "quadrupole_coupling_size_MHz": 14.8, "highest_NQR_line_MHz": 3.17}}}, "structure": {"cell": {"a": 2.682, "c": 32.022}, "sites": [["Fe", "3a", 0, 0, 0], ["Co", "3a", 0, 0, 0.2018], ["Ir", "3a", 0, 0, 0.3989], ["Ir", "3a", 0, 0, 0.6006], ["Ir", "3a", 0, 0, 0.8041]], "relaxed_in": "r²SCAN", "starting_structure": "a calculated one from the Alexandria database"}, "ground_state": {"method": "r²SCAN", "program": "our DFT code", "energy_above_hull_meV_per_atom": 81, "magnetic_order": "ferrimagnetic"}, "notes_on_the_results": {"notes": ["At Ir1, a coarser mesh of k-points changes the gradient by 9%.", "At Ir3, a coarser mesh of k-points changes the gradient by 7%.", "By Löwdin's projections, Ir1's d orbitals hold 7.96 electrons, and dxy + dx²−y² − (dxz + dyz)/2 − dz² is −0.17, with z along the axis of Vzz; Ir2's d orbitals hold 8.00 electrons, and dxy + dx²−y² − (dxz + dyz)/2 − dz² is −0.19, with z along the axis of Vzz; Ir3's d orbitals hold 7.93 electrons, and dxy + dx²−y² − (dxz + dyz)/2 − dz² is −0.15, with z along the axis of Vzz. These counts move charge from anions to cations, so they compare only between sites with like neighbours, and to about 0.03 electron. A positive imbalance makes Vzz more positive, but uneven p orbitals, which aren't counted, often outweigh it.", "The gradient at Ir1, Ir2 and Ir3 is less sure than the known error says. In our repeats of gradients over 0.3 × 10²¹ V/m² that passed our other checks, our DFT code's and VASP's sizes differed by over a quarter at 17 of 48 sites of Ni and 12 of 44 of Ir, against 4% of all others.", "At Fe and Co, a coarser mesh of k-points may change the gradient by up to a quarter, or by 0.04 × 10²¹ V/m² where it is small."]}, "run_times": {"this_property": ["Our DFT code, r²SCAN single point with electric field gradients, 2 runs (5 atoms, spin-polarised, 800 eV cutoff): 2.1 min (3,125 k-points) and 3.6 min (6,534 k-points) on 16 vCPUs (AMD EPYC).", "Our DFT code, r²SCAN single point (5 atoms, 1,568 k-points, spin-polarised): 1.7 min on 4 vCPUs (AMD EPYC).", "Together these used 98 vCPU-minutes."]}}